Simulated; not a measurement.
{"formula": "C10H11AuIN3", "space_group": "P-1", "property": "spin–orbit splittings at the band edges", "method": {"name": "r²SCAN with spin–orbit coupling", "program": "dft", "known_error": "In our tests on 11 semiconductors with no atom heavier than tellurium, r²SCAN's split-off energies were typically 5% under the measured ones (in Carrier and Wei, arXiv:cond-mat/0403409), while its gaps are usually too narrow, and its spin splittings have had only one test against measurement (Sakano et al., arXiv:1205.3005)."}, "notes": ["The bands, and so the gap, were made self-consistent with spin–orbit coupling, with no atom moved.", "The crystal has an inversion, which with time reversal keeps every level twofold, so no band's spins are split.", "Coordinates of k are in the reciprocal axes of the conventional cell.", "The remaining notes are on the crystal's structure and ground state.", "In our tests on compounds of Rh, Ir, Pd, Pt or Au with oxygen or a halogen, the gap in r²SCAN+rVV10 was typically 30 to 50% narrower than HSE06's, which may itself be too wide.", "With spin–orbit coupling a gap in r²SCAN+rVV10 is usually too narrow, so it needn't be nearer the real one than the gap without."], "structure": {"cell": {"a": 6.399, "b": 8.626, "c": 11.606, "alpha": 68.6, "beta": 86.08, "gamma": 73.08}, "sites": [["Au", "1a", 0, 0, 0], ["Au", "1d", 0.5, 0, 0], ["C", "2i", 0.0368, 0.28, 0.514], ["C", "2i", 0.0922, 0.1452, 0.361], ["C", "2i", 0.1024, 0.5811, 0.2149], ["C", "2i", 0.1231, 0.7595, 0.993], ["C", "2i", 0.1313, 0.7918, 0.6703], ["C", "2i", 0.1751, 0.1796, 0.4536], ["C", "2i", 0.1857, 0.6563, 0.5172], ["C", "2i", 0.2214, 0.8307, 0.7697], ["C", "2i", 0.2695, 0.6937, 0.6082], ["C", "2i", 0.2671, 0.5345, 0.9355], ["N", "2i", 0.1518, 0.6071, 0.0871], ["N", "2i", 0.1983, 0.7115, 0.8949], ["N", "2i", 0.2403, 0.466, 0.0538], ["H", "2i", -0.0221, 0.513, 0.2432], ["H", "2i", 0.0442, 0.7082, 0.2228], ["H", "2i", 0.1038, 0.3073, 0.5854], ["H", "2i", 0.1354, 0.961, 0.7678], ["H", "2i", 0.2, 0.0675, 0.3135], ["H", "2i", 0.2505, 0.505, 0.2728], ["H", "2i", 0.2943, 0.5785, 0.4702], ["H", "2i", 0.3484, 0.1283, 0.4794], ["H", "2i", 0.3362, 0.4602, 0.8773], ["H", "2i", 0.395, 0.8221, 0.7587], ["H", "2i", 0.4437, 0.6463, 0.6311], ["I", "2i", 0.4923, 0.1858, 0.7682]], "relaxed_in": "r²SCAN+rVV10", "starting_structure": "a measured one from the Crystallography Open Database"}, "values": {"r²SCAN_gap_without_the_coupling_eV": 2.63, "r²SCAN_gap_with_the_coupling_eV": 2.46, "valence_top_at": "zone-boundary point k = (0, 0.5, 0)", "conduction_bottom_at": "zone-boundary point k = (0, 0.5, 0)", "valence_spin_splitting_meV": 0, "valence_spin_splitting_coefficient_α_eV_Å": 0, "conduction_spin_splitting_meV": 0, "conduction_spin_splitting_coefficient_α_eV_Å": 0}, "ground_state": {"method": "r²SCAN+rVV10", "program": "dft", "energy_above_hull_meV_per_atom": 226, "magnetic_order": "none"}, "notes_on_the_results": {"notes": ["Without the coupling, the valence edge at the zone-boundary point k = (0, 0.5, 0) has three levels within 815 meV. With it, the second pair of levels there lies 547 meV lower than the first, and the third 1.15 eV lower. The closest fit to one threefold level has a split-off energy of 693 meV. That doesn't count as a value, since levels so far apart may be unrelated, and fit by chance.", "Without the coupling, the conduction edge isn't a threefold level that lies clear of the other bands, so it gets no split-off energy.", "The remaining notes are on the crystal's structure and ground state.", "Its volume ends 6% smaller than in the measured structure from which it began. The calculation leaves out thermal and zero-point expansion."]}, "run_times": {"this_property": ["r²SCAN single point, 2 runs (52 atoms): 17 s (24 k-points) and 46 s (72 k-points) on 16 vCPUs (Intel Xeon).", "r²SCAN single point with band energies, 3 runs (52 atoms, 24 k-points): from 12 s (bands at 24 k-points) to 29 s (bands at 109 k-points) on 16 vCPUs, summing to 60 s.", "r²SCAN+SOC single point with band energies (52 atoms, 24 k-points, with a search for the band edges over many further k-points): 20 s on 16 vCPUs (AMD EPYC).", "Together these used 38 vCPU-minutes."]}}